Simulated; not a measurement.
{"formula": "Ca2YIrO6", "space_group": "P2_1/c", "property": "plasma frequency and Fermi velocity", "method": {"name": "r²SCAN", "program": "The DFT code and BoltzTraP2 26.3.1", "known_error": "In our tests on 28 metals, its plasma frequencies missed the measured ones by 13% in the median and were mostly too high, most of all in the magnets Fe and FeSn, at 1.7 and 2.6 times the measured."}, "notes": ["BoltzTraP2 interpolated the bands from 588 irreducible k-points. The sums over the Fermi surface are at 300 K, without spin–orbit coupling. The plasma frequency is Drude's, unscreened. All electrons are taken to have one mean free path λ, which isn't calculated. Correlations that make electrons heavier are left out.", "These are the figures of the magnetic order that is given, and can change much with that order.", "The remaining notes are on the crystal's structure and ground state.", "Without a U, r²SCAN can turn an insulating oxide or halide with moments into a metal.", "The magnetic orders were compared without spin–orbit coupling, which is strong on Ir, and can change which is lowest.", "r²SCAN can give a metal moments that are too large, or that the real one lacks, and can choose the wrong order."], "caution": "Some of these results are doubtful; see the notes after them.", "structure": {"cell": {"a": 5.552, "b": 5.776, "c": 9.64, "beta": 124.23}, "sites": [["Ca", "4e", 0.2688, 0.0582, 0.7504], ["Y", "2a", 0, 0, 0], ["Ir", "2d", 0.5, 0, 0.5], ["O", "4e", 0.1583, 0.0423, 0.2684], ["O", "4e", 0.2686, 0.6869, 0.0542], ["O", "4e", 0.3811, 0.2161, 0.0617]], "relaxed_in": "r²SCAN", "starting_structure": "a calculated one from the Alexandria database"}, "values": {"plasma_frequency_eV": 1.27, "rms_fermi_velocity_1e5_m_per_s": 1.66, "resistivity_times_mean_free_path_1e-16_ohm_m2": 54.5, "lowest_plasma_frequency_eV": 1.08, "highest_plasma_frequency_eV": 1.4, "resistivity_times_mean_free_path_along_best_axis_1e-16_ohm_m2": 45.6, "resistivity_times_mean_free_path_along_worst_axis_1e-16_ohm_m2": 75.8, "spin_polarisation_of_current_percent": -100}, "ground_state": {"method": "r²SCAN", "program": "dft", "energy_above_hull_meV_per_atom": 43, "magnetic_order": "ferromagnetic"}, "notes_on_the_results": {"notes": ["The plasma frequency is 1.40 eV along b, 1.32 at 4° from c and 1.08 at 4° from the normal to the bc plane, with a root mean square of 1.27.", "The resistivity times λ is 45.6 × 10⁻¹⁶ Ω m² along b, 50.1 at 4° from c and 75.8 at 4° from the normal to the bc plane, with a harmonic mean of 54.5.", "The mean plasma frequency is 0.00 eV for the majority spin and 1.27 eV for the minority spin, which add in squares. In these sums the two spins have 0.00 and 0.29 states per eV and atom. With one relaxation time, the current's spin polarisation is 100%, in favour of the minority spin.", "In this method it has few carriers, whose number rests on a slight overlap of the bands, so these figures are only rough.", "The remaining notes are on the crystal's structure and ground state.", "Spin–orbit coupling takes the ground state's density of states at the Fermi level from 0.28 to 0.21 per eV per atom.", "By the formula's charges, its Ir has four 5d electrons, and in an octahedron spin–orbit coupling usually leaves such an ion with no moment (J = 0). So the real crystal may well have no moments on Ir, and no order of them. In our tests K₂OsBr₆ and Ba₂YIrO₆ kept their moments even with the coupling, though both are really non-magnetic (Warzanowski et al., doi:10.1103/PhysRevB.108.125120, 2023; and Hammerath et al., arXiv:1707.06027, 2017)."]}, "run_times": {"this_property": ["r²SCAN single point with band energies, 5 runs (20 atoms, 576 k-points, spin-polarised): from 61 s (bands at 88 k-points) to 2.3 min (bands at 320 k-points) on 16 vCPUs (AMD EPYC), summing to 9.2 min.", "BoltzTraP2, band interpolation and Boltzmann transport, 3 runs (20 atoms, 8 bands): from 3 s (88 irreducible k-points) to 4 s (588 irreducible k-points) on 4 vCPUs (Intel Xeon), summing to 10 s.", "Together these used 2.5 vCPU-hours."]}}